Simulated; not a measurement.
{"series": "Permittivity and gap: perovskite SrTiO₃ with 4 M for Sr in 8 formula units, with its cations in a quasi-random order, as a (111) film at 0% biaxial strain", "what_changes": "M", "about": "These values are gathered from the members' own records, and the series may have further members that aren't given here. A pair of members is compared in the methods that have both. The methods disagree on it if two put it in opposite orders, each by more than any stated margin, and it's otherwise too close to tell if one is within that margin. Signs are counted likewise. A percentage is null where the mean size is within the margin. Agreement between methods doesn't show that they're right.", "quantities": [{"quantity": "1000 over the static permittivity normal to the film", "methods_and_checks": ["DFT in VASP at 0 K, in small ordered cells, from structures that the learned potential PET-MAD proposed. Each functional has its own relaxations. A ferroelectric cell's permittivity is that of one frozen domain. So a dopant or strain that makes it more polar can lower it here, and yet raise it at room temperature, by bringing the Curie point nearer. No such permittivity has a check against measurements. Of the checks against measurements that bear on such cells, r²SCAN+rVV10 passed 2 and missed 4, as the members' records say. It missed the check of changes with doping and alloying. A doped cell is one arrangement in one shape of cell, either of which can decide the sign of a change. Undoped SrTiO₃ is slightly ferroelectric here in r²SCAN+rVV10 and PBEsol, but not in the LDA, so a change that undoes this can raise its permittivity. The real crystal isn't polar even when cold, because of its ions' quantum motion, which is left out here."], "members": [{"member": "Ba", "note": "As the cell repeats, its added Ba atoms form an endless network of sites under 4 Å apart. By formal charges, its ions' shifts give a polarisation in µC/cm² of 17.9 in r²SCAN+rVV10, 18.6 in PBEsol and 12.5 in the LDA. Its own record lists a doubt.", "r²SCAN+rVV10": 7.8, "PBEsol": 7.5, "LDA": 3.7}, {"member": "Ca", "note": "As the cell repeats, its added Ca atoms form an endless network of sites under 4 Å apart. Its own record lists a doubt.", "LDA": 4.0}]}, {"quantity": "1000 over the mean static permittivity", "methods_and_checks": ["DFT in VASP at 0 K, in small ordered cells, from structures that the learned potential PET-MAD proposed. Each functional has its own relaxations. A ferroelectric cell's permittivity is that of one frozen domain. So a dopant or strain that makes it more polar can lower it here, and yet raise it at room temperature, by bringing the Curie point nearer. No such permittivity has a check against measurements. Of the checks against measurements that bear on such cells, r²SCAN+rVV10 passed 2 and missed 4, as the members' records say. It missed the check of changes with doping and alloying. A doped cell is one arrangement in one shape of cell, either of which can decide the sign of a change. Undoped SrTiO₃ is slightly ferroelectric here in r²SCAN+rVV10 and PBEsol, but not in the LDA, so a change that undoes this can raise its permittivity. The real crystal isn't polar even when cold, because of its ions' quantum motion, which is left out here."], "members": [{"member": "Ba", "note": "As the cell repeats, its added Ba atoms form an endless network of sites under 4 Å apart. By formal charges, its ions' shifts give a polarisation in µC/cm² of 17.9 in r²SCAN+rVV10, 18.6 in PBEsol and 12.5 in the LDA. Its own record lists a doubt.", "r²SCAN+rVV10": 9.1, "PBEsol": 8.8, "LDA": 4.3}, {"member": "Ca", "note": "As the cell repeats, its added Ca atoms form an endless network of sites under 4 Å apart. Its own record lists a doubt.", "PBEsol": 5.0}]}, {"quantity": "the permittivity between fields of ±1 MV/cm normal to the film", "methods_and_checks": ["DFT in VASP at 0 K, in small ordered cells, from structures that the learned potential PET-MAD proposed. Each functional has its own relaxations. Of the checks against measurements that bear on such cells, r²SCAN+rVV10 passed none and missed 1, as the members' records say. A doped cell is one arrangement in one shape of cell, either of which can decide the sign of a change."], "members": [{"member": "Ba", "note": "As the cell repeats, its added Ba atoms form an endless network of sites under 4 Å apart. The field switches it in every functional. Its own record lists a doubt.", "r²SCAN+rVV10": 393.0, "PBEsol": 403.0, "LDA": 331.0}, {"member": "Ca", "note": "As the cell repeats, its added Ca atoms form an endless network of sites under 4 Å apart. The field switches it in PBEsol. Its own record lists a doubt."}]}, {"quantity": "the gap, in eV", "methods_and_checks": ["DFT in VASP at 0 K, in small ordered cells, from structures that the learned potential PET-MAD proposed. Each functional has its own relaxations, but for the hybrids and any G₀W₀, which are on the r²SCAN+rVV10 structures. Of the checks against measurements that bear on such cells, HSE06 passed 1 and missed none, as the members' records say. A doped cell is one arrangement in one shape of cell, either of which can decide the sign of a change."], "members": [{"member": "Ba", "note": "As the cell repeats, its added Ba atoms form an endless network of sites under 4 Å apart. Its own record lists a doubt.", "r²SCAN+rVV10": 2.5, "PBEsol": 2.11, "LDA": 1.95, "HSE06": 3.61, "dielectric-dependent hybrid": 3.58}, {"member": "Ca", "note": "As the cell repeats, its added Ca atoms form an endless network of sites under 4 Å apart. Its own record lists a doubt.", "r²SCAN+rVV10": 2.45, "PBEsol": 2.08, "LDA": 2.08, "HSE06": 3.59, "dielectric-dependent hybrid": 3.58}], "agreement": {"margin": 0.02, "all methods": {"on_each_member's_sign": {"agree": 2, "disagree": 0}, "on_each_pair's_order": {"agree": 0, "disagree": 1}}, "PBEsol against r²SCAN+rVV10": {"on_each_member's_sign": {"agree": 2, "disagree": 0}, "on_each_pair's_order": {"agree": 1, "disagree": 0}, "mean_difference": -0.38, "mean_absolute_difference_as_percent_of_the_mean_size": 15.4, "mean_absolute_difference_in_changes_between_members_as_percent_of_their_mean_size": 40.0}, "LDA against r²SCAN+rVV10": {"on_each_member's_sign": {"agree": 2, "disagree": 0}, "on_each_pair's_order": {"agree": 0, "disagree": 1}, "mean_difference": -0.46, "mean_absolute_difference_as_percent_of_the_mean_size": 18.6, "mean_absolute_difference_in_changes_between_members_as_percent_of_their_mean_size": 360.0}, "HSE06 against r²SCAN+rVV10": {"on_each_member's_sign": {"agree": 2, "disagree": 0}, "on_each_pair's_order": {"agree": 0, "disagree": 0, "too_close_to_tell": 1}, "mean_difference": 1.12, "mean_absolute_difference_as_percent_of_the_mean_size": 45.5, "mean_absolute_difference_in_changes_between_members_as_percent_of_their_mean_size": 60.0}, "dielectric-dependent hybrid against r²SCAN+rVV10": {"on_each_member's_sign": {"agree": 2, "disagree": 0}, "on_each_pair's_order": {"agree": 0, "disagree": 0, "too_close_to_tell": 1}, "mean_difference": 1.1, "mean_absolute_difference_as_percent_of_the_mean_size": 44.6, "mean_absolute_difference_in_changes_between_members_as_percent_of_their_mean_size": 100.0}}}]}